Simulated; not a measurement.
{"formula": "SrBi2Nb2O9", "space_group": "Cmc2_1", "property": "the band gap in LAK, TASK, mTASK or HLE17, semilocal stand-ins for a hybrid", "method": {"name": "a meta-GGA made for gaps, starting from the crystal as relaxed in r²SCAN", "program": "VASP 6.6.1", "settings": {"functional": "LAK"}, "run_in": "LAK", "in_general": "Each meta-GGA is self-consistent on the ground state's structure and magnetic order, without spin–orbit coupling. In our tests against measured gaps, mean errors for s–p semiconductors and wide-gap insulators were: TASK +0.1 and −0.5 eV, mTASK +0.4 and +0.5, LAK −0.2 and −2.4, HLE17 −0.3 and −1.7, and r²SCAN −0.6 and −2.5. All were low for oxides with empty d shells, and TASK averaged −0.7 in oxides and fluorides. VASP gives the levels, and our own scripts find the band edges. Any check in GPAW calls Libxc through a wrapper of our own for LAK and HLE17, and makes some of its PAW files afresh."}, "structure": {"cell": {"a": 24.981, "b": 5.573, "c": 5.591}, "sites": [["Sr", "4a", 0, 0.25, 0], ["Bi", "8b", 0.1998, 0.2188, 0.078], ["Nb", "8b", 0.0835, 0.2504, 0.4966], ["O", "4a", 0, 0.297, 0.4636], ["O", "8b", 0.0675, 0.0188, 0.7378], ["O", "8b", 0.0847, 0.4754, 0.1987], ["O", "8b", 0.1567, 0.1833, 0.4613], ["O", "8b", 0.2501, 0.479, 0.2829]], "relaxed_in": "r²SCAN", "starting_structure": "a calculated one from the Materials Project"}, "values": {"band_gap_in_LAK_in_eV": 2.9, "excess_of_the_least_direct_gap_over_the_band_gap_in_LAK_in_eV": 0}, "notes_on_the_results": {"notes": ["Band gap in LAK, by VASP, on the structure that r²SCAN gave: 2.90 eV, direct, at the zone-boundary point k = (1, 0, 0). Here k is in the reciprocal axes of the conventional cell.", "Band gap in r²SCAN itself, by our DFT code in the ground state: 2.82 eV, direct, at the zone-boundary point k = (1, 0, 0)."]}, "run_times": {"this_calculation": ["VASP, LAK ground state and band-edge search (28 atoms, 36 k-points): 22 min on 16 vCPUs (AMD EPYC)."]}}